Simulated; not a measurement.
{"film": "amorphous In–Ga–Zn oxide (In:Ga:Zn = 1:4:1)", "defect": "one H in an oxygen vacancy", "method": "Plane-wave PAW DFT in VASP 6.6.1, with the potentials In_d, Ga_d_GW, Zn, O and H, at 450 eV, in a periodic amorphous cell of about 72 metal atoms, made self-consistent at the one k-point (¼, ¼, ¼). Each run begins with a rough one in PBEsol, which in a charged cell gives a BRMIX warning, as it starts from neutral atoms. Every run is a single point at a structure that r²SCAN relaxed in our DFT code, in a cell that a learned potential had quenched. A defect's structure is a minimum from a search about one site. It needn't be the lowest there, nor its charge the stable one. The cell has one defect for about 100 O, and a uniform background cancels any charge. Its O are matched to the perfect film's by the least movement, which also names any vacant site, and a distance from the defect is from the nearest of that site and its H. r²SCAN and LAK are meta-GGAs, and HSE06 is a screened hybrid. A quadrupole coupling, as NMR sees it, is C_Q = eQV_zz/h, where V_zz is the largest principal value in size of the electric field gradient at the nucleus, with the atoms at rest and no spin. η is that tensor's asymmetry, from 0 to 1, and near 1 the sign of C_Q means little. Q is 2.85783 for ²H, −25.58 for ¹⁷O, 772 for ¹¹⁵In, 107 for ⁷¹Ga and 122 for ⁶⁷Zn, in mb (Pyykkö, Mol. Phys. 116, 1328, 2018), the last good to 8%. The cores are frozen, so their polarisation is left out. The atoms described are any H, any hydroxyl's O, the nearest metal to any H on metal and, where electrons are trapped, the nearby metal or pair of metals whose spheres gain most s electrons in r²SCAN. Beside an H, those must also match the metals that hold the electrons in our DFT code. If that leaves no O or no metal, the most changed one is added, which is that within 4 Å whose 1s level the defect moves most, up or down. In, Ga and Zn count as bonded to O within 2.65, 2.35 and 2.5 Å, and to H within 2.45, 2.2 and 2.25, and H to O within 1.3.", "film's_making": "The film is modelled by 8 cubic, periodic and stoichiometric cells of 174 atoms, with no surface and no hydrogen of their own. A learned potential cooled each from a melt, at 10 K/ps from 1,900 to 700 K, at no pressure. r²SCAN relaxed the cells to zero pressure, though a cube keeps a shear stress of about 1 GPa, and aged them: it put a vacancy (neutral, and +2) or a proton at each O, or a hydride beside each metal atom, relaxed, undid that and relaxed again, and kept any form that was over 0.04 eV lower with no O–O or metal–metal bond. A wider search can still find lower ones. A sputtered or ALD film isn't made so, and its structure may differ.", "known_errors": "Against PySCF's r²SCAN with all electrons in 11 small molecules, the gradients at In, Ga and Zn were on average 10 to 12% too small with the usual potentials, and 2 to 4% with semicore ones, which free the next s and p shells. With either they were about 4% too small at O, and 3% too large at H. In four cells of amorphous InGaZnO₄, semicore potentials raised In's by 10%, Ga's by 9% and Zn's by 4%. No value here is corrected for that. In five defects' cells with the usual potentials, a cutoff of 600 eV or four k-points moved an element's in r²SCAN by under 1% on average. No larger cell was tried, and no second code has repeated a film.", "lab_check": "Against seven measured couplings of Zn, Ga and O in crystalline oxides and hydroxides, r²SCAN's median miss was 20%, which misses our bar of 15%, LAK's 20% and HSE06's 18%. r²SCAN's were 20 to 26% too small at three Ga, 43% at the one Zn, and up to 17% too large at three O. With semicore potentials, which we tried afterwards, its median miss was 18%. We found none at In or H, or in a film.", "series": "Quadrupole couplings: single H atoms in oxygen vacancies in amorphous In–Ga–Zn oxide (In:Ga:Zn = 1:4:1)", "cell": {"name": "cell 2, site 164", "atoms_with_no_defect": "In12 Ga48 Zn12 O102", "side_Å": 12.82, "film's_density_g/cm³": 5.53}, "charge": "+1", "hydrogen_is": "H on metal", "metals_about_the_vacant_site_in_the_perfect_film": "Ga3", "atoms_within_4_Å_of_the_defect_or_described_below,_by_their_numbers_in_this_cell,_xyz_in_Å": "the vacant site: -0.27 0.00 0.56; H 173: 0.00 0.00 0.00; Ga 13: -0.33 -1.46 -0.43; Ga 26: 0.84 1.18 2.26; O 79: -0.96 1.34 2.67; Zn 71: 0.49 1.19 -2.40; O 137: 0.28 -2.64 0.98; Ga 33: 1.66 -1.61 1.87; O 155: 2.15 0.07 -1.90; O 169: 2.47 0.17 1.49; O 167: -1.44 1.34 -2.13; O 144: -2.02 -1.91 -0.94; Ga 52: -2.60 0.53 2.29; O 84: 0.70 -2.39 -1.68; O 154: 0.78 -0.70 3.30; O 80: 1.28 2.54 1.07; O 88: -2.81 -1.31 1.82; O 103: -3.21 1.08 0.59; Ga 57: -2.33 2.01 -0.70; Ga 34: 3.20 -0.02 -0.30; O 105: 2.70 -2.04 0.30; O 106: -1.41 3.22 0.29; Zn 60: 0.35 3.72 -0.17; Ga 56: -3.52 -1.88 0.16; O 141: 1.14 3.10 -1.91", "nuclei": [{"nucleus": "²H of atom 173", "is": "an H on metal", "neighbours_(and_how_many_O_each_metal_has)": "Ga at 1.56 Å (3 O); nearest O at 2.83 and 2.87 Å", "C_Q_MHz": {"r²SCAN": 0.074, "LAK": 0.077, "HSE06": 0.075}, "η": {"r²SCAN": 0.06, "LAK": 0.07, "HSE06": 0.07}}, {"nucleus": "¹⁷O of atom 103", "is": "the most changed O within 4 Å", "neighbours_(and_how_many_O_each_metal_has)": "Ga at 1.82 Å (4 O), Ga at 1.89 Å (4 O), Zn at 2.01 Å (5 O)", "from_the_defect_Å": 3.13, "in_the_perfect_film": "Ga at 1.82 Å (4 O), Ga at 1.85 Å (4 O), Zn at 2.01 Å (4 O)", "moved_from_there_Å": 0.09, "in_the_perfect_film_in_r²SCAN": {"C_Q_MHz": 4.93, "η": 0.37}, "C_Q_MHz": {"r²SCAN": -4.87, "LAK": -4.68, "HSE06": -5.05}, "η": {"r²SCAN": 0.98, "LAK": 0.98, "HSE06": 0.94}}, {"nucleus": "⁷¹Ga of atom 13", "is": "the nearest metal to an H on metal", "neighbours": "O at 1.82, 1.86 and 1.94 Å; H at 1.56 Å; nearest metal Ga at 3.02 Å", "from_the_defect_Å": 1.56, "in_the_perfect_film": "O at 1.82, 1.83, 1.84 and 1.94 Å; nearest metal Ga at 2.96 Å", "moved_from_there_Å": 0.12, "in_the_perfect_film_in_r²SCAN": {"C_Q_MHz": 24.0, "η": 0.42}, "C_Q_MHz": {"r²SCAN": -25.5, "LAK": -25.3, "HSE06": -26.2}, "η": {"r²SCAN": 0.92, "LAK": 0.93, "HSE06": 0.93}}], "other_atoms_within_4_Å": {"columns": "the atom (and its neighbours), its distance from the defect in Å, C_Q in MHz in the perfect film in r²SCAN, the same here in r²SCAN, LAK and HSE06, and η here in r²SCAN", "rows": ["Ga 26 (5 O) 2.34 -19.9 22.3 22.5 23.1 0.67", "O 79 (InGa2) 2.59 6.25 6.48 6.16 6.66 0.61", "Zn 71 (4 O) 2.73 17.9 17.2 17.5 17.5 0.73", "O 137 (InGa2, was InGa3) 2.73 1.52 2.67 2.49 2.81 0.31", "Ga 33 (5 O) 2.83 -17.8 -15.1 -15.3 -15.6 0.54", "O 155 (Ga2Zn) 2.87 5.78 5.66 5.46 5.78 0.26", "O 169 (Ga4) 2.89 2.43 2.77 2.67 2.82 0.66", "O 167 (InGaZn) 2.90 5.31 5.65 5.27 5.85 0.43", "O 144 (Ga2Zn) 2.93 3.95 3.87 3.64 4.00 0.85", "Ga 52 (4 O) 2.95 -20.4 23.2 23.4 23.8 0.64", "O 84 (Ga3) 3.00 5.91 5.62 5.33 5.80 0.46", "O 154 (InGa3, was InGa2) 3.01 4.91 4.96 4.71 5.09 0.33", "O 80 (Ga2Zn) 3.02 4.81 5.12 4.79 5.32 0.72", "O 88 (InGa2) 3.12 5.50 5.33 5.03 5.50 0.81", "Ga 57 (4 O) 3.14 22.8 25.8 26.0 26.6 0.79", "Ga 34 (5 O) 3.21 8.1 7.3 7.1 7.4 0.71", "O 105 (Ga4) 3.40 3.14 3.12 2.97 3.22 0.28", "O 106 (Ga2Zn) 3.43 5.07 5.15 4.86 5.27 0.64", "Zn 60 (4 O, was 5 O) 3.74 -8.0 -8.1 -8.2 -8.3 0.18", "Ga 56 (4 O) 3.77 25.6 24.5 24.3 25.0 0.69", "O 141 (InGaZn2) 3.82 -3.05 -2.85 -2.72 -3.00 0.39"]}, "run_times": ["r²SCAN ground state, with core levels and field gradients, in VASP, 2 runs (174 atoms): 726 to 783 s each on 16 vCPUs (AMD EPYC).", "LAK ground state, with core levels and field gradients, in VASP (174 atoms): 951 s on 16 vCPUs (AMD EPYC).", "HSE06 ground state, with core levels and field gradients, in VASP (174 atoms): 4,010 s on 16 vCPUs (Intel Xeon)."]}